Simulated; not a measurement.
{"material": "CoAl(110) on LaB₆(111) (calcium hexaboride structure)", "family": "metal films on borides", "design": {"metal": "CoAl(110)", "substrate": "LaB6(111)"}, "interface": "CoAl(110) on LaB₆(111) (calcium hexaboride structure)", "metal_structure": "caesium chloride", "model": "A clean film on a clean face, at 0 K. It is strained to a common cell with at least six of its atoms to a layer, and never to a smaller one or a multiple of that, even where the two lattices match, so it usually meets the face at many different sites. The work of adhesion is the work to part them, or twice the metal's surface energy if that is less. The contact angle follows from it by the Young–Dupré equation.", "method": "r²SCAN+rVV10 with PAW at 450 eV, in the DFT code. The learned potential PET-MAD searched for the face's reconstruction and the film's placing, and DFT relaxed the lowest that it found, with the ceramic's lower half held and the film's outer layers rigid. There is no dipole correction. Each material's crystal and surface energy, and an insulator's band edges, were calculated once beforehand, and aren't among this design's timed runs.", "check_against_measurements": {"summary": "The work of adhesion was compared with published wetting, mostly read at second hand (Samsonov 1973, Passerone 2006 and 2007, and others). Nearly all is of liquid drops, whose works were divided by 0.78, the median ratio of the liquids' measured tensions to the calculated surface energies. On 18 pairs, changes were 1.21 J/m² off, against 1.36 for predicting none. All 18 were calculated to wet fully, though 13 were measured at over 90°, perhaps on oxidised faces. Each value is then twice the metal's surface energy, whatever the substrate. With one disputed pair, Cu on TiB₂, the method is no better than predicting no change. The height is unchecked. Those pairs are all on TiB₂, ZrB₂ and HfB₂, so the other borides are unchecked, as are films of Sb, Bi and compounds.", "properties": {"work of adhesion": {"bar": "missed, with an error in a change of 1.21 J/m² where at most 0.45 was allowed, and 55% of signs right where 80% were needed", "least_change_taken_as_resolved": "1.3 J/m²"}}}, "warnings": ["The film is perfectly ordered, and none of its elements is let gather at a face. Its contact angle is only formal."], "work_of_adhesion_J_per_m2": 2.25, "work_to_part_J_per_m2": 2.25, "work_to_part_before_sides_relax_J_per_m2": 3.33, "work_to_part_by_PET_MAD_J_per_m2": 1.78, "given_back_as_sides_relax_J_per_m2": {"film": 0.34, "ceramic": 0.75}, "contact_angle_degrees": 99, "metal_surface_energy_J_per_m2": 2.67, "ceramic_surface_energy_mean_of_both_faces_J_per_m2": 1.83, "first_layer_above_highest_ceramic_atom_angstrom": 1.73, "first_layer_to_nearest_ceramic_atom": {"Al–B": {"least_angstrom": 2.17, "mean_angstrom": 2.49, "film_atoms": 8, "film_atoms_near_the_least": 5, "near_means_within_angstrom": 0.35}, "Al–La": {"least_angstrom": 2.94, "mean_angstrom": 3.47, "film_atoms": 8, "film_atoms_near_the_least": 3, "near_means_within_angstrom": 0.35}, "Co–B": {"least_angstrom": 2.04, "mean_angstrom": 2.26, "film_atoms": 8, "film_atoms_near_the_least": 6, "near_means_within_angstrom": 0.35}, "Co–La": {"least_angstrom": 2.95, "mean_angstrom": 3.33, "film_atoms": 8, "film_atoms_near_the_least": 4, "near_means_within_angstrom": 0.35}}, "in_the_top_angstrom_of_a_cell_of_the_bare_face": "6 B and 1 La", "area_angstrom2": 89.4, "film_principal_strains": [0.0406, -0.0441], "angle_as_laid_between_film_shortest_in_plane_bond_and_face_shortest_repeat_degrees": 7.6, "k_mesh": [5, 2, 1], "crystals": ["LaB₆ is indexed in Pm-3m, with a = 4.147 Å, as DFT relaxed it. It started from the Crystallography Open Database's entry 2104747, which PET-MAD relaxed first.", "CoAl is indexed in Pm-3m, with a = 2.818 Å, as DFT relaxed it. It started from the Materials Project's entry mp-284, which PET-MAD relaxed first."], "structure_relaxed_by_PET_MAD": {"cell_angstrom": [[5.864, 0.0, 0.0], [2.932, 15.236, 0.0], [0.0, 0.0, 27.002]], "elements": ["B", "B", "B", "B", "B", "B", "B", "B", "B", "La", "La", "La", "B", "B", "B", "B", "B", "B", "B", "B", "B", "B", "B", "B", "B", "B", "B", "B", "B", "B", "La", "La", "La", "B", "B", "B", "B", "B", "B", "B", "B", "B", "B", "B", "B", "B", "B", "B", "B", "B", "B", "La", "La", "La", "B", "B", "B", "B", "B", "B", "B", "B", "B", "B", "B", "B", "B", "B", "B", "B", "B", "B", "La", "La", "La", "B", "B", "B", "B", "B", "B", "B", "B", "B", "Al", "Al", "Al", "Al", "Al", "Al", "Al", "Al", "Co", "Co", "Co", "Co", "Co", "Co", "Co", "Co", "Al", "Al", "Al", "Al", "Al", "Al", "Al", "Al", "Co", "Co", "Co", "Co", "Co", "Co", "Co", "Co", "Al", "Al", "Al", "Al", "Al", "Al", "Al", "Al", "Co", "Co", "Co", "Co", "Co", "Co", "Co", "Co", "Al", "Al", "Al", "Al", "Al", "Al", "Al", "Al", "Co", "Co", "Co", "Co", "Co", "Co", "Co", "Co"], "positions_angstrom": [[3.741, 4.613, 5.5], [6.673, 9.692, 5.5], [3.741, 14.77, 5.5], [5.865, 0.933, 5.501], [2.933, 6.012, 5.501], [5.865, 11.091, 5.501], [2.125, 4.612, 5.502], [5.057, 9.691, 5.502], [7.989, 14.77, 5.502], [2.932, 1.693, 5.956], [5.864, 6.772, 5.956], [2.932, 11.85, 5.956], [4.993, 3.889, 6.272], [2.061, 8.968, 6.272], [4.993, 14.047, 6.272], [5.864, 2.379, 6.272], [2.932, 7.458, 6.272], [5.864, 12.537, 6.272], [0.872, 3.889, 6.273], [3.804, 8.968, 6.273], [6.736, 14.047, 6.273], [0.881, 2.876, 7.732], [3.814, 7.955, 7.732], [6.746, 13.034, 7.732], [5.864, 4.404, 7.731], [2.932, 9.483, 7.731], [5.864, 14.561, 7.731], [4.982, 2.877, 7.731], [2.05, 7.955, 7.731], [4.982, 13.034, 7.731], [2.934, 15.234, 8.316], [2.934, 5.076, 8.316], [5.866, 10.155, 8.316], [2.052, 2.201, 8.723], [4.984, 7.28, 8.723], [7.917, 12.358, 8.723], [2.932, 0.677, 8.723], [5.864, 5.756, 8.723], [2.932, 10.834, 8.723], [3.812, 2.201, 8.723], [6.744, 7.28, 8.723], [3.812, 12.358, 8.723], [3.848, 1.186, 10.134], [6.744, 6.255, 10.172], [3.774, 11.352, 10.191], [2.964, 2.702, 10.145], [5.82, 7.794, 10.191], [2.926, 12.875, 10.157], [2.088, 1.188, 10.145], [4.984, 6.255, 10.164], [7.877, 11.338, 10.174], [5.912, 3.367, 10.816], [2.873, 8.46, 10.928], [5.894, 13.552, 10.837], [5.054, 0.541, 11.124], [2.065, 5.523, 11.167], [4.907, 10.703, 11.253], [2.993, 4.029, 11.147], [5.735, 9.164, 11.234], [2.982, 14.242, 11.14], [0.933, 0.524, 11.124], [3.833, 5.548, 11.171], [6.654, 10.672, 11.22], [3.869, 4.516, 12.652], [6.624, 9.638, 12.657], [3.896, 14.767, 12.567], [5.945, 1.036, 12.582], [2.913, 6.035, 12.61], [5.82, 11.223, 12.727], [2.114, 4.485, 12.605], [4.86, 9.712, 12.791], [7.991, 14.767, 12.56], [3.03, 1.694, 12.855], [5.803, 6.715, 12.937], [2.824, 11.861, 12.912], [5.044, 3.851, 13.843], [1.853, 8.861, 13.637], [5.088, 14.204, 13.637], [6.04, 2.236, 13.816], [2.683, 7.354, 13.606], [5.95, 12.686, 13.738], [1.07, 3.722, 13.667], [3.574, 9.017, 13.832], [6.847, 14.17, 13.61], [6.288, 4.024, 15.702], [3.362, 3.971, 15.484], [3.477, 7.7, 15.599], [3.389, 11.59, 15.739], [3.329, 15.345, 15.297], [6.425, 7.834, 15.609], [6.3, 11.462, 15.544], [6.241, 15.405, 15.466], [1.742, 2.149, 15.438], [4.807, 2.122, 15.477], [4.913, 5.835, 15.611], [4.78, 9.63, 15.514], [4.816, 13.405, 15.486], [1.948, 5.898, 15.501], [2.057, 9.706, 15.499], [7.598, 13.411, 15.438], [0.417, 2.04, 17.509], [3.337, 2.051, 17.487], [3.384, 5.845, 17.52], [3.401, 9.657, 17.547], [3.34, 13.507, 17.495], [6.335, 5.872, 17.543], [6.326, 9.665, 17.518], [6.286, 13.486, 17.499], [1.917, 3.96, 17.559], [4.822, 3.945, 17.586], [4.87, 7.755, 17.56], [4.863, 11.571, 17.576], [4.804, 15.387, 17.465], [1.948, 7.768, 17.561], [7.759, 11.573, 17.578], [7.743, 15.394, 17.462], [6.309, 3.956, 19.51], [3.377, 3.956, 19.51], [3.377, 7.765, 19.51], [3.377, 11.574, 19.51], [3.377, 15.383, 19.51], [6.309, 7.765, 19.51], [6.309, 11.574, 19.51], [6.309, 15.383, 19.51], [1.911, 2.051, 19.51], [4.843, 2.051, 19.51], [4.843, 5.86, 19.51], [4.843, 9.669, 19.51], [4.843, 13.478, 19.51], [1.911, 5.86, 19.51], [1.911, 9.669, 19.51], [7.775, 13.478, 19.51], [0.445, 2.051, 21.502], [3.377, 2.051, 21.502], [3.377, 5.86, 21.502], [3.377, 9.669, 21.502], [3.377, 13.478, 21.502], [6.309, 5.86, 21.502], [6.309, 9.669, 21.502], [6.309, 13.478, 21.502], [1.911, 3.956, 21.502], [4.843, 3.956, 21.502], [4.843, 7.765, 21.502], [4.843, 11.574, 21.502], [4.843, 15.383, 21.502], [1.911, 7.765, 21.502], [7.775, 11.574, 21.502], [7.775, 15.383, 21.502]]}, "structure_relaxed_by_DFT": {"cell_angstrom": [[5.864, 0.0, 0.0], [2.932, 15.236, 0.0], [0.0, 0.0, 27.002]], "elements": ["B", "B", "B", "B", "B", "B", "B", "B", "B", "La", "La", "La", "B", "B", "B", "B", "B", "B", "B", "B", "B", "B", "B", "B", "B", "B", "B", "B", "B", "B", "La", "La", "La", "B", "B", "B", "B", "B", "B", "B", "B", "B", "B", "B", "B", "B", "B", "B", "B", "B", "B", "La", "La", "La", "B", "B", "B", "B", "B", "B", "B", "B", "B", "B", "B", "B", "B", "B", "B", "B", "B", "B", "La", "La", "La", "B", "B", "B", "B", "B", "B", "B", "B", "B", "Al", "Al", "Al", "Al", "Al", "Al", "Al", "Al", "Co", "Co", "Co", "Co", "Co", "Co", "Co", "Co", "Al", "Al", "Al", "Al", "Al", "Al", "Al", "Al", "Co", "Co", "Co", "Co", "Co", "Co", "Co", "Co", "Al", "Al", "Al", "Al", "Al", "Al", "Al", "Al", "Co", "Co", "Co", "Co", "Co", "Co", "Co", "Co", "Al", "Al", "Al", "Al", "Al", "Al", "Al", "Al", "Co", "Co", "Co", "Co", "Co", "Co", "Co", "Co"], "positions_angstrom": [[3.741, 4.613, 5.5], [6.673, 9.692, 5.5], [3.741, 14.77, 5.5], [5.865, 0.933, 5.501], [2.933, 6.012, 5.501], [5.865, 11.091, 5.501], [2.125, 4.612, 5.502], [5.057, 9.691, 5.502], [7.989, 14.77, 5.502], [2.932, 1.693, 5.956], [5.864, 6.772, 5.956], [2.932, 11.85, 5.956], [4.993, 3.889, 6.272], [2.061, 8.968, 6.272], [4.993, 14.047, 6.272], [5.864, 2.379, 6.272], [2.932, 7.458, 6.272], [5.864, 12.537, 6.272], [0.872, 3.889, 6.273], [3.804, 8.968, 6.273], [6.736, 14.047, 6.273], [0.881, 2.876, 7.732], [3.814, 7.955, 7.732], [6.746, 13.034, 7.732], [5.864, 4.404, 7.731], [2.932, 9.483, 7.731], [5.864, 14.561, 7.731], [4.982, 2.877, 7.731], [2.05, 7.955, 7.731], [4.982, 13.034, 7.731], [2.934, 15.234, 8.316], [2.934, 5.076, 8.316], [5.866, 10.155, 8.316], [2.052, 2.201, 8.723], [4.984, 7.28, 8.723], [7.917, 12.358, 8.723], [2.932, 0.677, 8.723], [5.864, 5.756, 8.723], [2.932, 10.834, 8.723], [3.812, 2.201, 8.723], [6.744, 7.28, 8.723], [3.812, 12.358, 8.723], [3.84, 1.183, 10.141], [6.754, 6.257, 10.175], [3.793, 11.354, 10.182], [2.956, 2.705, 10.146], [5.842, 7.802, 10.188], [2.924, 12.878, 10.156], [2.078, 1.182, 10.146], [4.986, 6.254, 10.164], [7.884, 11.341, 10.173], [5.907, 3.378, 10.61], [2.896, 8.473, 10.745], [5.871, 13.554, 10.64], [5.039, 0.544, 11.12], [2.062, 5.528, 11.157], [4.935, 10.71, 11.216], [2.981, 4.035, 11.128], [5.77, 9.163, 11.213], [2.969, 14.236, 11.133], [0.918, 0.518, 11.109], [3.846, 5.542, 11.159], [6.69, 10.691, 11.2], [3.869, 4.508, 12.635], [6.663, 9.663, 12.646], [3.886, 14.76, 12.56], [5.93, 1.041, 12.568], [2.937, 6.05, 12.582], [5.842, 11.241, 12.699], [2.105, 4.497, 12.605], [4.889, 9.715, 12.743], [7.972, 14.76, 12.554], [3.003, 1.698, 12.827], [5.83, 6.74, 12.914], [2.876, 11.873, 12.884], [5.031, 3.808, 13.797], [1.91, 8.878, 13.597], [5.086, 14.203, 13.629], [6.02, 2.242, 13.784], [2.771, 7.395, 13.538], [5.947, 12.677, 13.752], [1.032, 3.734, 13.653], [3.631, 9.006, 13.781], [6.815, 14.176, 13.602], [6.25, 4.038, 15.702], [3.336, 3.973, 15.52], [3.454, 7.707, 15.581], [3.353, 11.602, 15.77], [3.3, 15.322, 15.327], [6.386, 7.85, 15.644], [6.281, 11.438, 15.563], [6.2, 15.404, 15.477], [1.68, 2.145, 15.42], [4.794, 2.12, 15.448], [4.881, 5.852, 15.608], [4.749, 9.643, 15.516], [4.811, 13.382, 15.478], [1.913, 5.901, 15.509], [2.067, 9.704, 15.497], [7.532, 13.4, 15.424], [0.388, 2.04, 17.506], [3.31, 2.052, 17.477], [3.358, 5.846, 17.521], [3.374, 9.657, 17.552], [3.314, 13.506, 17.5], [6.306, 5.871, 17.55], [6.307, 9.665, 17.524], [6.259, 13.482, 17.501], [1.886, 3.958, 17.555], [4.79, 3.938, 17.584], [4.842, 7.755, 17.56], [4.838, 11.57, 17.58], [4.774, 15.386, 17.464], [1.927, 7.762, 17.557], [7.73, 11.576, 17.584], [7.716, 15.394, 17.454], [6.282, 3.954, 19.518], [3.35, 3.954, 19.518], [3.35, 7.763, 19.518], [3.35, 11.572, 19.518], [3.35, 15.381, 19.518], [6.282, 7.763, 19.518], [6.282, 11.572, 19.518], [6.282, 15.381, 19.518], [1.884, 2.049, 19.518], [4.816, 2.049, 19.518], [4.816, 5.858, 19.518], [4.816, 9.668, 19.518], [4.816, 13.477, 19.518], [1.884, 5.858, 19.518], [1.884, 9.668, 19.518], [7.748, 13.477, 19.518], [0.418, 2.049, 21.51], [3.35, 2.049, 21.51], [3.35, 5.858, 21.51], [3.35, 9.668, 21.51], [3.35, 13.477, 21.51], [6.282, 5.858, 21.51], [6.282, 9.668, 21.51], [6.282, 13.477, 21.51], [1.884, 3.954, 21.51], [4.816, 3.954, 21.51], [4.816, 7.763, 21.51], [4.816, 11.572, 21.51], [4.816, 15.381, 21.51], [1.884, 7.763, 21.51], [7.748, 11.572, 21.51], [7.748, 15.381, 21.51]]}, "notes_on_the_results": {"warnings": ["The ceramic's top, from which the height is taken, is at its highest B, and 0.41 Å above the bare face's. Of the atoms in its outer 1 Å, 10 of 18 B have risen by 0.13 to 0.41 Å and 1 of 3 La has sunk by 0.11 Å. The rest have kept their heights within 0.1 Å."]}, "run_times": ["search of a film's placings with PET-MAD (148 atoms): 92 s on 16 vCPUs (AMD EPYC).", "r²SCAN+rVV10 relaxation of a slab, 5 runs (64 to 148 atoms): 50 to 355 s each on 16 vCPUs (AMD EPYC, Intel Xeon)."]}